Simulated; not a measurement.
{"step": "CHNCH2CH2N* → NCH2CH2N* + CH*", "face": "NiAl(110)", "about": "Part of a network of reactions for the thermal atomic layer deposition of NiAl on itself. The slab was cut from the crystal at rev-vdW-DF2's lattice (a = 2.881 Å), and is 6.2 Å thick, with its lowest 50% of atoms held and Al and Ni outermost. In rev-vdW-DF2 it had the lowest surface energy of 8 endings of 5 low-index faces that aren't polar, each in its smallest cell, at chemical potentials midway between those of the film's equilibria with its two neighbouring solids. In rev-vdW-DF2's tests of this slab with Cl, CO and an adatom, a finer k-mesh than the energies' moved an energy of adsorption by up to 0.02 eV (1.2%), a wider cell (where the site was the same) by 0.01 eV (1.1%), and more held layers by 0.04 eV (2.9%), where the percentages are of those energies' mean size.", "method": "Plane-wave PAW DFT in our DFT code. rev-vdW-DF2 made the structures and vibrations, from starts that learned potentials proposed, and r²SCAN+rVV10, optB88-vdW and RPBE are single points on those structures. optB88-vdW is close kin to rev-vdW-DF2, so their agreement shows little, and RPBE has no dispersion, so it binds large fragments too weakly. A star marks what is adsorbed. Each fragment is alone in its cell on a clean face, where a film that grows is crowded and rough. Energies are electronic, with no zero-point energy unless they say so. The slab is Al32Ni32, with its lowest 32 atoms held, in a cell of 0.94 nm² by 22.5 Å, with a dipole correction. Its k-mesh is 2×2 shifted for structures and 3×3 for energies, which are extrapolated from a Gaussian smearing of 0.2 eV. Each energy had a search for lower electronic states. rev-vdW-DF2's also tested for a magnet, and the other methods have spin only where it found one. Wavenumbers are with the slab held still, so by the reduced mass the stretch of a bond to one of its atoms is too low, by up to about half where that atom is much the lighter. Reactants and products are each at their lowest found, and apart, from runs that aren't among those timed here. Atoms count as bonded within 1.22 times the sum of their covalent radii plus 0.1 Å, and hollows of different stacking aren't told apart.", "search": "The learned potential PET-MAD began 18 scans and 40 guesses with the bonds half made, and refined the lowest, which it also tried at 24 other places. Another learned potential climbed from 32 copies of the lowest tops. DFT tried 1 of the lowest paths, and a lower one may exist. Moves between sites and conformers are taken to be faster than the step. One calculator jumped between all these structures, which is the likely cause of any warning on its trajectory's energy.", "known_errors": ["Against 15 barriers of small molecules on Ru, Rh, Ir and NiAl, derived from measurements (three are those of functionals that match molecular beams, one of them RPBE), the mean absolute error was 0.41 eV (46% of the mean size) in rev-vdW-DF2, 0.50 (55%) in r²SCAN+rVV10, 0.35 (39%) in optB88-vdW and 0.16 (18%) in RPBE. On average rev-vdW-DF2 put the 7 from the gas 0.56 eV (77%) too low, the 5 splittings on the surface 0.29 eV (31%) too low and the 3 recombinations 0.28 eV (22%) too high. In rev-vdW-DF2, 29 differences between them of over 0.2 eV (0.87 on average) were 58% off, and 86% had the right sign. So rev-vdW-DF2 missed our pass mark (0.2 eV and 25%, with differences under 50% off and 85% right in sign). RPBE met it. Trends between faces are barely tested. No measured case had a halogen, a precursor or a large ligand, or was on Mo or a silicide.", "A random 162 steps were searched again on PET-MAD alone, about three times as hard and from another seed. In rev-vdW-DF2 its top was over 0.1 eV lower (about 14% of a typical barrier) in 24, and that much higher in 11. Only 10 of the lower ones were converged saddles that lead to the products, and those were at most 0.5 eV lower.", "As a test of the program alone, VASP made r²SCAN+rVV10 single points on the same structures for 1099 steps of smaller fragments without spin. Its barriers differed from our DFT code's by a mean 0.004 eV (0.6% of their mean size), and by at most 0.03."], "outcome": "The top is a saddle that was converged on DFT's forces, with a negative curvature along its mode. DFT relaxations from its two sides gave the structures before and after it. Those could stop at 0.05 eV/Å, so either may be a shelf and no true minimum.", "top_above_the_reactants_eV": {"rev-vdW-DF2": 1.04, "r²SCAN+rVV10": 1.04, "optB88-vdW": 1.08, "RPBE": 1.1, "range": "0.06 eV, 6% of their mean size (0.04 eV without RPBE)"}, "reaction_energy_eV": {"rev-vdW-DF2": -0.17, "r²SCAN+rVV10": -0.23, "optB88-vdW": -0.2, "RPBE": -0.17, "range": "0.06 eV, 31% of their mean size (0.06 eV without RPBE)", "signs": "agree"}, "rates": {"about": "By transition-state theory, at kT/h over the highest in free energy of the top and the two sides, with no tunnelling, diffusion or count of equivalent paths. Where two fragments meet, a constant is per site, and is to be multiplied by both coverages. The adsorbate's atoms vibrate harmonically on a rigid slab, with imaginary modes and those under 50 cm⁻¹ raised to that, which understates the entropy of what is loosely bound.", "°C": [200, 300, 400], "forward": {"rev-vdW-DF2_zero_point_change_to_the_top_eV": -0.1, "rev-vdW-DF2_prefactor_over_the_top_at_300_°C_per_s": "1.1e+13", "log10_rate_constant_per_s": {"rev-vdW-DF2": [2.9, 4.8, 6.1], "r²SCAN+rVV10": [2.9, 4.8, 6.1], "optB88-vdW": [2.5, 4.4, 5.8], "RPBE": [2.3, 4.3, 5.6], "range": [0.6, 0.5, 0.5], "range_without_RPBE": [0.4, 0.4, 0.3]}}, "backward": {"rev-vdW-DF2_zero_point_change_to_the_top_eV": -0.02, "rev-vdW-DF2_prefactor_over_the_top_at_300_°C_per_s": "1.2e+13", "log10_rate_constant_per_s": {"rev-vdW-DF2": [0.3, 2.6, 4.2], "r²SCAN+rVV10": [-0.3, 2.1, 3.8], "optB88-vdW": [-0.4, 2.0, 3.7], "RPBE": [-0.2, 2.1, 3.8], "range": [0.7, 0.6, 0.5], "range_without_RPBE": [0.7, 0.6, 0.5]}}}, "in_rev-vdW-DF2": {"apart": {"CHNCH2CH2N*": "C to 1 Al and 1 Ni; N to 1 Al and 1 Ni; N to 2 Al and 1 Ni", "CH*": "C to 2 Al and 2 Ni", "NCH2CH2N*": "N to 2 Al and 1 Ni (×2)"}, "along_the_path": {"before": {"eV_against_the_top_on_the_structures_mesh": -0.64, "parting_C1–N3_Å": 1.4, "bonded": "C to 1 Al and 2 Ni; N to 1 Al and 1 Ni; N to 2 Al and 1 Ni"}, "top": {"eV_against_the_top_on_the_structures_mesh": 0.0, "parting_C1–N3_Å": 1.88, "bonded": "C to 2 Al and 2 Ni; N to 2 Al and 1 Ni (×2)"}, "after": {"eV_against_the_top_on_the_structures_mesh": -0.57, "parting_C1–N3_Å": 2.61, "bonded": "C to 2 Al and 2 Ni; N to 2 Al and 1 Ni (×2)"}}, "at_the_top": {"bonds_to_the_slab_Å": {"C1–Ni(s)": [1.91, 1.94], "C1–Al(s)": [2.23, 2.37], "N3–Al(s)": [1.94, 2.07], "N3–Ni(s)": [1.96], "N10–Al(s)": [1.89, 1.9], "N10–Ni(s)": [2.0]}, "own_bonds_Å": {"N3–C4": 1.47, "C4–C7": 1.57, "C7–N10": 1.47}, "bader_charge_e": -3.12, "bader_charges_e": {"C1": -0.79, "N3": -1.42, "C4": 0.31, "C7": 0.34, "N10": -1.66}, "work_function_eV": {"clean": 4.89, "with_it": 4.09}, "d_band_centre_of_the_bonded_atoms_when_clean_eV": -1.53, "largest_move_of_a_slab_atom_Å": 0.39, "wavenumbers_cm-1": "416i 148 151 219 306 338 352 415 469 522 552 641 734 816 863 1005 1014 1020 1045 1192 1208 1294 1301 1415 1427 2903 2913 2934 2955 2989", "structure_Å": "C1 0.00 0.00 1.07; H2 0.14 -0.01 2.15; N3 -1.85 -0.35 1.18; C4 -2.32 -0.84 2.49; H5 -3.07 -0.11 2.86; H6 -1.50 -0.87 3.22; C7 -3.00 -2.25 2.41; H8 -3.78 -2.29 3.20; H9 -2.26 -3.03 2.64; N10 -3.59 -2.49 1.09; Al(s) -1.75 1.30 0.15; Al(s) 1.65 -1.09 0.03; Ni(s) 0.73 1.36 -0.07; Ni(s) -0.75 -1.40 -0.05; Al(s) -3.36 -1.00 -0.06; Al(s) -5.00 -3.40 0.17; Ni(s) -2.43 -3.52 -0.18"}}, "run_times": ["a search for a fragment's poses with the learned potential PET-MAD (74 atoms): 429 s on 16 vCPUs (AMD EPYC).", "a search for a step's saddles with the learned potential PET-MAD (74 atoms): 450 s on 16 vCPUs (AMD EPYC).", "rev-vdW-DF2 search for a saddle and its ends in our DFT code, with the learned potential PET-MAD choosing the steps (74 atoms): 515 s on 16 vCPUs (Intel Xeon).", "rev-vdW-DF2 relaxation of a slab in our DFT code (64 atoms): 23 s on 16 vCPUs (AMD EPYC).", "rev-vdW-DF2 single point on a slab in our DFT code, with a search for lower electronic states, 3 runs (64 to 74 atoms): 11 to 148 s each on 16 vCPUs (AMD EPYC).", "r²SCAN+rVV10 single point on a slab in our DFT code, with a search for lower electronic states, 2 runs (64 to 74 atoms): 71 to 86 s each on 16 vCPUs (AMD EPYC).", "optB88-vdW single point on a slab in our DFT code, with a search for lower electronic states, 2 runs (64 to 74 atoms): 18 to 55 s each on 16 vCPUs (AMD EPYC, Intel Xeon).", "RPBE single point on a slab in our DFT code, with a search for lower electronic states, 2 runs (64 to 74 atoms): 17 to 26 s each on 16 vCPUs (AMD EPYC).", "searches for saddles and their ends with a learned potential, and not DFT (74 atoms): 17 s on one shared H100.", "rev-vdW-DF2 force constants of an adsorbate by finite differences in our DFT code, 2 runs (74 atoms): 286 to 370 s each on 16 vCPUs (AMD EPYC, Intel Xeon)."]}